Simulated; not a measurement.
{"formula": "Ca3TeO6", "space_group": "P2_1/c", "property": "point defect", "of": {"defect": "N on O's site", "site": ["O", "4e", 0.1689, 0.1784, 0.4505]}, "method": {"name": "HSE06 supercell at one k-point, with the atoms held where r²SCAN left them after a search in PBEsol, and corrected for its size", "program": "VASP 6.6.1, with our DFT code for the band gap and the permittivities, and pydefect 0.10.1 for the correction", "known_error": "Only two deep acceptors' levels were checked, which were 0.06 and 0.13 eV deeper than measured."}, "notes": ["VASP then ran HSE06 on three of the defect's structures and on the perfect cell, with the atoms held. Those are the states that were stable in r²SCAN or might become so, and the hybrid hasn't tested any other charge. The valence-band top is the perfect cell's highest level, moved by r²SCAN's step from its k-point to the true top, and the gap of 5.5 eV is HSE06's by our DFT code. These values leave out spin–orbit coupling, which hardly changes the ground state's gap.", "Each charge's spin was chosen at a k-point that splits degenerate levels, and in PBEsol unless another came close there, so a higher one may be the true one. Only the nearest neighbours are listed, so longer bonds may be left out.", "The remaining notes are on the crystal's structure and ground state.", "The gap in r²SCAN is typically 20 to 30% too narrow, by our tests."], "caution": "Some of these results are doubtful; see the notes after them.", "structure": {"cell": {"a": 5.566, "b": 5.812, "c": 9.742, "beta": 124.55}, "sites": [["Ca", "2a", 0, 0, 0], ["Ca", "4e", 0.2288, 0.0549, 0.745], ["Te", "2d", 0.5, 0, 0.5], ["O", "4e", 0.1689, 0.1784, 0.4505], ["O", "4e", 0.26, 0.7258, 0.43], ["O", "4e", 0.3885, 0.0542, 0.2752]], "relaxed_in": "r²SCAN", "starting_structure": "a calculated one from the Materials Project"}, "values": {"host_band_gap_eV": 5.45, "stable_charges": [1, 0, -1], "transition_levels": [{"charges": "+1/0", "above_valence_band_eV": 1.39, "below_conduction_band_eV": 4.07}, {"charges": "0/-1", "above_valence_band_eV": 2.5, "below_conduction_band_eV": 2.95}]}, "ground_state": {"method": "r²SCAN", "program": "our DFT code", "energy_above_hull_meV_per_atom": 0, "magnetic_order": "none"}, "notes_on_the_results": {"notes": ["Charges from +1 to −1 were calculated, in a supercell of 80 atoms whose images lie 11.1 Å apart. There, at one mean-value k-point, away from Γ, VASP relaxed 13 defect structures with PBEsol, and then, with r²SCAN, the best at each charge that the defect held. A relaxation stops, often at its first step in the second functional, once it is predicted to gain under 4 meV more in the first or 8 meV in the second, and that gain is counted. One that runs out of steps may have up to 50 meV left. The size correction (after Kumagai and Oba) uses a static permittivity of 11.5 to 17.8 by axis. Of three sites it is on the one that is lowest at a charge of −1, by 0.03 and 0.08 eV in PBEsol. Its other charges were started only there, and on another site its levels may differ.", "As the Fermi level rises through the gap, the defect's charge goes from +1 to 0, then −1. (+1/0) lies 1.39 eV above the valence-band top and 4.07 eV below the conduction-band bottom. (0/−1) lies 2.50 eV above the valence-band top and 2.95 eV below the conduction-band bottom.", "Counting from the valence-band top, the study from r²SCAN's energies, in the same gap, has (+1/0) at 1.43 eV; (0/−1) at 2.53 eV.", "At a charge of −1, it has 1 Te at 1.90 Å and 4 Ca at 2.23 to 2.65 Å, where O had 1 Te at 1.92 Å and 4 Ca at 2.26 to 2.79 Å. At a charge of 0, with one unpaired electron and 81% of the atoms' spin on one N, it has 1 Te at 1.98 Å and 3 Ca at 2.31 to 2.61 Å, where O had 1 Te at 1.92 Å and 3 Ca at 2.26 to 2.70 Å. At a charge of +1, with two unpaired electrons and 79% of the atoms' spin on one N, it has 1 Te at 2.04 Å and 3 Ca at 2.40 to 2.84 Å, where O had 1 Te at 1.92 Å and 3 Ca at 2.26 to 2.70 Å.", "HSE06 often makes so wide a gap too narrow, by a few tenths of an eV or, in the widest, by over 2 eV, so levels may lie further from one edge or both than is given, and one just inside the true gap may be missed.", "Another form of this crystal is 2 meV per atom lower, so this one may be unstable to a distortion that this supercell can't hold."]}, "run_times": {"this_property": ["Our DFT code, r²SCAN single point (20 atoms, 36 k-points): 16 s on 4 vCPUs (AMD EPYC).", "Our DFT code, HSE06 single point with band energies (20 atoms, 24 k-points, bands at 5 k-points): 96 s on 16 vCPUs (AMD EPYC).", "Our DFT code, r²SCAN single point with band energies (20 atoms, 72 k-points, bands at 4 k-points): 18 s on 4 vCPUs (AMD EPYC).", "Our DFT code, r²SCAN DFPT Γ-point phonons, permittivity and Born charges with their ground state (20 atoms, 36 k-points, further k-points of its own for the field's response): 42 s on 16 vCPUs (AMD EPYC).", "pydefect, finite-size charge corrections, 14 runs: 2 to 3 s each on 4 vCPUs, summing to 41 s.", "Its runs, timed or not, include those on the perfect crystal, and the semilocal search for the defect's structures."]}}